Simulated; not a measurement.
{"formula": "Sr2NiZn2P3", "space_group": "P6_3/mmc", "property": "magnetic ground state among collinear orders", "method": {"name": "r²SCAN", "program": "dft", "known_error": "On metals of V to Ni other than oxides and halides in our tests, it told rightly whether a magnet has a net moment or is an antiferromagnet in 82 of 96, made strong magnets' net moments 14% too large on average, and gave moments to 13 of 22 that have no magnetic order. Its competing phases and elements may have used any of our builds. Put on one zero, their energies agreed within 0.13 meV per atom in nine of ten, but about one magnetic run in fifty ended in another state."}, "notes": ["The moments are spins alone, and a site's is that within a sphere whose radius is about 0.4 of its atom's shortest bond.", "Moments that are too large can reverse the polarisation's sign, as they do in iron.", "In our tests r²SCAN made most magnetic metals' net moments too large, a few by over half. A weak moment can be several times too large, and even a large one may not be real."], "caution": "Some of these results are doubtful; see the notes after them.", "values": {"magnetic_order": "ferromagnetic", "kind_of_order_is_decided_in_this_method": false, "net_moment_μB_per_formula_unit": 0.22, "magnetisation_T": 0.016, "site_moments_μB": {"Ni": 0.18}, "spin_polarisation_at_fermi_level_percent": -54, "list_of_orders": [{"order": "parallel spins (0.3 μB on Ni)", "energy_meV_per_magnetic_atom": 0}, {"order": "spins opposed in half of the Ni–Ni pairs at 11.81 Å (0.3 μB on Ni)", "energy_meV_per_magnetic_atom": 0.0}, {"order": "spins opposed in all of the Ni–Ni pairs at 11.81 Å (0.3 μB on Ni)", "energy_meV_per_magnetic_atom": 0.0}, {"order": "no moments", "energy_meV_per_magnetic_atom": 17.1}]}, "structure": {"cell": {"a": 4.012, "c": 23.153}, "sites": [["Sr", "4e", 0, 0, 0.155], ["Ni", "2c", "1/3", "2/3", 0.25], ["Zn", "4f", "1/3", "2/3", 0.5396], ["P", "2d", "1/3", "2/3", 0.75], ["P", "4f", "1/3", "2/3", 0.0693]], "relaxed_in": "r²SCAN", "starting_structure": "a calculated one, made by putting other elements into a structure from the Materials Project or the Crystallography Open Database and relaxing it with the learned potential PET-OMat"}, "ground_state": {"method": "r²SCAN", "program": "dft", "energy_above_hull_meV_per_atom": 40}, "notes_on_the_results": {"notes": ["By their coarse meshes of k-points, the list's energies can be several meV off.", "The polarisation is averaged over about 0.1 eV, and is negative since it favours the minority spin.", "The magnetic order is undecided, since the lowest states are too close to rank with confidence. The values are for one of them. DFT often gives a metal weak moments that the real one lacks, so this one's may not be real.", "This is the lowest state found from eight collinear starts. The list's distances and energies, per Ni, are from rougher runs with fewer k-points, on the structure relaxed from parallel spins. With the full k-points, and relaxed only where that promised a gain, the best other state (spins opposed in all of the pairs at 11.81 Å) lies within 0.1 meV per Ni of it."]}}